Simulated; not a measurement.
{"formula": "CuAlSeS", "space_group": "Cc", "property": "surface energy and band edges", "of": {"face": "(1 1 0)", "terminations": ["S, with Al at 0.57 Å, S at 1.17 Å and Al at 1.72 Å beneath it as cut", "Cu, with Se at 0.76 Å beneath it as cut"]}, "method": {"name": "r²SCAN on a slab, with HSE06 for the band edges that are marked so", "program": "dft", "known_error": "In our tests on ten faces, ionisation energies were on average 0.4 eV off in HSE06 and 0.8 in r²SCAN, and up to 1.1 and 1.7 too low (MgO), and seven faces' affinities 0.3 and 0.4 eV off on average, and up to 0.9 and 1.2; the surface energy is untested."}, "notes": ["The cut breaks 9.2 Cu–S (2.29 Å) and 3.1 Al–Se (2.39 Å) bonds per nm², for the two new faces together.", "The slab's two sides differ, so its energy and stress are their means, and any pair of numbers is in the order of the terminations.", "The slab is bare and stoichiometric. A learned potential (PET-OMat) chose its cut and starting positions, from which r²SCAN relaxed it, with its middle held. A reconstruction may have been missed.", "The remaining notes are on the crystal's structure and ground state.", "r²SCAN puts Cu's and Ag's filled d levels too high, so such a compound's gap is typically 0.6 to 1.1 eV too narrow, and can close."], "caution": "Some of these results are doubtful; see the notes after them.", "structure": {"cell": {"a": 7.699, "b": 7.698, "c": 6.584, "beta": 125.29}, "sites": [["Cu", "4a", 0, 0.1403, 0], ["Al", "4a", 0.0209, 0.3812, 0.5003], ["Se", "4a", 0.1401, 0.1245, 0.7501], ["S", "4a", 0.1361, 0.3801, 0.2506]], "relaxed_in": "r²SCAN", "starting_structure": "a calculated one from the Open Quantum Materials Database", "slab": {"atoms": 40, "thickness_A": 24.3, "surface_cell": {"a": 5.44, "b": 6.58, "gamma": 114.1}}}, "values": {"mean_surface_energy_J_per_m2": 0.56, "ionisation_energy_eV": [5.48, 5.25], "electron_affinity_eV": [3.61, 3.37], "ionisation_energy_hse06_eV": [6.17, 5.89], "electron_affinity_hse06_eV": [3.49, 3.2], "mean_tensile_surface_stress_averaged_over_directions_N_per_m": -0.2, "outer_atoms_move_out_from_slab_middle_A": [{"S": -0.04}, {"Cu": -1.02}]}, "ground_state": {"method": "r²SCAN", "program": "dft", "energy_above_hull_meV_per_atom": 5, "magnetic_order": "none"}, "notes_on_the_results": {"notes": ["Relaxing moves Cu atoms by up to 1.2 Å, so the values are of a face that has rearranged, and may no longer end as it was cut.", "Another cut of this face gives 0.52 J/m², as the mean of its two sides."]}, "run_times": {"this_property": ["The learned potential PET-OMat, first guess at the structure, which DFT may not use (8 atoms): 7 s on 4 vCPUs (Intel Xeon).", "The learned potential PET-OMat, screening and relaxations of candidate slabs, 3 runs (at most 128 atoms): from 40 s (1 face) to 2.5 min (14 faces) on 16 vCPUs, summing to 4.0 min.", "r²SCAN single point, 14 runs (16 k-points, cell with vacuum): from 9 s (24 atoms) to 41 s (40 atoms) on 16 vCPUs, summing to 4.9 min.", "r²SCAN single point, 11 runs: from 11 s (24 atoms, 6 k-points, cell with vacuum) to 1.7 min (24 atoms, 16 k-points, cell with vacuum) on 4 vCPUs, summing to 5.3 min.", "r²SCAN relaxation in a fixed cell, 12 runs (9 k-points, cell with vacuum): from 11 s (24 atoms, 5 steps) to 47 s (40 atoms, 4 steps) on 16 vCPUs, summing to 4.0 min.", "r²SCAN single point with band energies, 6 runs (40 atoms, 16 k-points, cell with vacuum): from 32 s to 68 s (both of those: bands at 20 k-points) on 16 vCPUs, summing to 4.7 min.", "r²SCAN single point with band energies, 2 runs (8 atoms, bands at 1 k-point): 5 s (60 k-points) and 10 s (48 k-points) on 4 vCPUs.", "HSE06 single point with band energies (8 atoms, 60 k-points, bands at 1 k-point): 24 s on 16 vCPUs (AMD EPYC).", "HSE06 single point, 6 runs (24 atoms, cell with vacuum): from 18 s (4 k-points) to 61 s (6 k-points) on 16 vCPUs, summing to 3.6 min.", "Together these used 6.2 vCPU-hours.", "These runs were for 6 cuts of its faces together."]}}